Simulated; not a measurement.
{"material": "amorphous Al₄₉Si₃₂P₁₉ oxide", "family": "silicate glasses and oxynitrides", "design": {"base": "Al", "second": "P", "second_percent": 19, "third": "Si", "third_percent": 32, "fourth": null, "fourth_percent": 0, "nitrogen": 0}, "nominal_atomic_percent": {"Al": 17.19, "O": 64.91, "P": 6.67, "Si": 11.23}, "method": "One cell of this glass, which learned potentials quenched from the melt and DFT then relaxed. One cell's values scatter about the glass's. Springs kept the hot anions from pairing. So fast a quench leaves more disorder than a real glass has, and the composition may really crystallise or unmix. VASP then calculated the cells in r²SCAN+rVV10 at one k-point, without spin. A cell counts as relaxed if no force is over 0.15 eV/Å. A learned potential proposes how the ions follow a strain or a field, and directions in which it slides are pinned. That can leave one cell's modulus a fifth too high. The moduli are Voigt's averages, an upper bound. Neighbours are counted within 1.32 times the cation's usual distance to its three nearest anions, and their means are over the cations. The mean bond length averages each kind of bond's median. The formation energy is from the elements' crystals and molecules, whose runs had their own cutoff and k-meshes, with no correction. The electrons' responses are plain r²SCAN's. The spectrum is of independent electrons on a finer mesh, with the empty bands raised by HSE06's shift. Tauc's line is fitted where α is 30,000 to 200,000 per cm, and no gap is given where it ends well below the cells' lowest transitions. The index is at 633 nm, from ε∞ in a finite field, with that spectrum's dispersion.", "check_against_measurements": {"summary": "Against measurements on dense films and bulk glasses of oxides and oxynitrides, this method's mean error, and its root-mean-square error in a change, were: density 1% low and 5% (45 cases); Young's modulus 18% low and 21% (29 cases); index 1% high and 3% (34 cases); dielectric constant κ 3% low and 37% (76 cases); Tauc gap 13% low and 23% (31 cases, and 1 with no value). Over amorphous materials of all sorts, they were 1% high and 2% for 50 bond lengths, and 1% high and 13% for 53 coordination numbers. No formation energy or thermal conductivity was compared.", "properties": {"density": {"bar": "met", "least_change_taken_as_resolved": "12%"}, "Young's modulus": {"bar": "missed, with an error in a change of 21% (23% among films), against a bar of 11% and 64% for predicting no change", "least_change_taken_as_resolved": "26%"}, "refractive index": {"bar": "missed, with an error in a change of 4.1% among films, against a bar of 3.5% and 19% for predicting no change", "least_change_taken_as_resolved": "7%"}, "dielectric constant κ": {"bar": "missed, with an error in a change of 37% (45% among films), against a bar of 15% and 90% for predicting no change", "least_change_taken_as_resolved": "57%"}, "Tauc gap": {"bar": "missed, with an error in a change of 23%, against a bar of 9% and 39% for predicting no change", "least_change_taken_as_resolved": "26%"}, "mean bond length": {"bar": "missed, with an error in a change of 2.7% among films, against a bar of 2% and 22% for predicting no change", "least_change_taken_as_resolved": "4%"}, "mean coordination number": {"bar": "missed, with an error in a change of 13% (15% among films), against a bar of 10% and 69% for predicting no change", "least_change_taken_as_resolved": "17%"}}}, "atoms_in_the_cell": {"Al": 18, "O": 66, "P": 6, "Si": 12}, "density_g_per_cm3": 2.531, "youngs_modulus_gpa": 89.215, "mean_coordination": 4.083, "mean_bond_length_angstrom": 1.686, "formation_energy_ev_per_atom": -2.971, "bulk_modulus_gpa": 61.717, "shear_modulus_gpa": 35.429, "failures": [], "structure_from_the_learned_potential": {"cubic_cell_side_angstrom": 11.072, "positions_angstrom": {"Al": [[8.262, 9.736, 4.643], [2.148, 6.606, 5.214], [0.951, 8.661, 3.459], [4.769, 2.583, 10.081], [0.531, 4.263, 1.425], [5.0, 10.655, 9.614], [8.593, 2.702, 8.317], [1.441, 4.666, 7.56], [5.898, 8.268, 8.894], [4.655, 7.829, 0.389], [10.856, 9.095, 8.52], [8.662, 0.278, 6.94], [7.43, 1.171, 10.679], [10.007, 8.849, 0.94], [8.89, 5.828, 0.964], [1.9, 4.123, 4.354], [9.906, 3.418, 3.244], [5.687, 10.392, 6.51]], "O": [[8.17, 2.517, 9.942], [7.379, 10.323, 6.066], [9.571, 5.837, 10.355], [4.953, 7.201, 3.655], [5.65, 1.033, 10.382], [0.584, 4.493, 10.675], [2.793, 1.115, 2.232], [5.562, 3.875, 10.983], [3.265, 2.334, 10.891], [9.13, 3.816, 4.72], [7.339, 5.511, 5.72], [0.182, 5.559, 8.47], [5.046, 0.898, 6.512], [5.682, 9.894, 8.16], [7.602, 8.156, 9.122], [0.964, 2.569, 1.144], [3.017, 7.252, 6.507], [0.776, 0.348, 6.593], [9.374, 8.487, 5.023], [1.02, 2.998, 7.356], [7.747, 10.607, 10.159], [3.171, 0.078, 4.477], [0.638, 8.411, 1.696], [0.749, 7.003, 10.471], [1.07, 1.097, 9.063], [1.519, 5.045, 5.808], [5.153, 2.773, 8.4], [9.922, 8.959, 10.162], [5.545, 4.65, 3.987], [0.359, 10.071, 4.125], [2.678, 8.702, 3.992], [11.018, 8.114, 7.132], [3.031, 2.815, 4.283], [9.306, 10.028, 8.087], [2.985, 5.612, 3.876], [7.166, 5.359, 1.123], [5.003, 7.039, 8.202], [5.905, 8.195, 1.614], [4.522, 9.402, 5.605], [4.786, 9.676, 3.186], [1.793, 0.164, 0.101], [9.876, 1.544, 7.763], [1.354, 5.838, 1.686], [9.774, 4.492, 1.772], [1.271, 9.7, 9.213], [9.754, 10.543, 1.459], [6.969, 8.606, 3.929], [8.125, 10.811, 3.278], [5.034, 9.04, 10.311], [9.866, 6.04, 5.96], [6.214, 3.159, 5.977], [9.128, 7.48, 1.437], [9.585, 0.217, 5.414], [5.384, 6.386, 10.748], [7.8, 1.124, 1.298], [2.996, 7.75, 0.787], [2.943, 5.237, 8.225], [7.42, 1.522, 7.51], [0.625, 7.373, 4.653], [0.555, 3.921, 3.301], [8.812, 4.103, 7.383], [4.718, 5.312, 6.302], [3.338, 11.069, 9.194], [4.663, 5.354, 1.723], [0.904, 1.416, 4.294], [9.67, 1.687, 2.793]], "P": [[5.773, 8.393, 3.092], [5.765, 5.206, 0.571], [11.037, 5.668, 9.965], [1.898, 11.014, 9.649], [3.733, 9.744, 4.371], [8.863, 0.523, 2.204]], "Si": [[8.491, 9.434, 9.432], [5.975, 4.678, 5.563], [0.101, 0.233, 5.084], [4.52, 5.646, 3.314], [10.386, 7.531, 5.766], [3.914, 6.223, 7.394], [1.514, 7.176, 0.87], [2.451, 1.423, 3.775], [8.81, 4.814, 5.945], [0.432, 1.57, 7.628], [2.204, 1.672, 0.806], [5.867, 2.107, 7.136]]}}, "structure_relaxed_by_dft": {"cubic_cell_side_angstrom": 11.064, "positions_angstrom": {"Al": [[8.251, 9.73, 4.645], [2.144, 6.605, 5.192], [0.944, 8.65, 3.45], [4.775, 2.585, 10.08], [0.524, 4.255, 1.417], [4.998, 10.655, 9.61], [8.589, 2.69, 8.317], [1.424, 4.672, 7.539], [5.89, 8.266, 8.896], [4.656, 7.836, 0.395], [10.849, 9.072, 8.52], [8.651, 0.265, 6.944], [7.431, 1.168, 10.68], [10.003, 8.851, 0.948], [8.885, 5.828, 0.969], [1.895, 4.119, 4.342], [9.896, 3.415, 3.235], [5.676, 10.378, 6.509]], "O": [[8.171, 2.514, 9.944], [7.367, 10.31, 6.067], [9.568, 5.851, 10.35], [4.951, 7.196, 3.654], [5.654, 1.034, 10.379], [0.569, 4.487, 10.66], [2.787, 1.105, 2.231], [5.558, 3.892, 10.961], [3.277, 2.326, 10.891], [9.125, 3.815, 4.713], [7.339, 5.513, 5.716], [0.177, 5.562, 8.464], [5.041, 0.895, 6.488], [5.685, 9.894, 8.162], [7.593, 8.142, 9.13], [0.961, 2.567, 1.128], [3.009, 7.25, 6.487], [0.777, 0.345, 6.589], [9.361, 8.475, 5.018], [0.998, 3.005, 7.34], [7.756, 10.602, 10.157], [3.153, 0.062, 4.473], [0.638, 8.407, 1.685], [0.759, 6.997, 10.451], [1.088, 1.107, 9.05], [1.517, 5.045, 5.792], [5.144, 2.76, 8.395], [9.923, 8.947, 10.163], [5.56, 4.649, 3.976], [0.356, 10.059, 4.119], [2.669, 8.684, 3.994], [11.022, 8.111, 7.121], [3.028, 2.81, 4.284], [9.301, 10.006, 8.082], [2.984, 5.604, 3.864], [7.162, 5.362, 1.113], [4.982, 7.051, 8.199], [5.906, 8.195, 1.619], [4.507, 9.393, 5.61], [4.771, 9.662, 3.192], [1.797, 0.16, 0.093], [9.865, 1.526, 7.773], [1.347, 5.829, 1.68], [9.76, 4.483, 1.762], [1.261, 9.704, 9.201], [9.758, 10.543, 1.459], [6.955, 8.612, 3.932], [8.136, 10.794, 3.278], [5.036, 9.046, 10.313], [9.866, 6.032, 5.971], [6.215, 3.165, 5.982], [9.128, 7.478, 1.446], [9.571, 0.21, 5.418], [5.386, 6.397, 10.739], [7.795, 1.112, 1.305], [3.001, 7.748, 0.799], [2.93, 5.231, 8.209], [7.413, 1.513, 7.509], [0.615, 7.36, 4.638], [0.552, 3.913, 3.289], [8.801, 4.086, 7.377], [4.717, 5.318, 6.293], [3.339, 11.054, 9.183], [4.671, 5.354, 1.715], [0.896, 1.414, 4.29], [9.662, 1.685, 2.792]], "P": [[5.766, 8.391, 3.095], [5.765, 5.214, 0.562], [11.028, 5.669, 9.956], [1.901, 11.008, 9.635], [3.719, 9.726, 4.378], [8.863, 0.52, 2.206]], "Si": [[8.487, 9.42, 9.432], [5.974, 4.681, 5.557], [0.094, 0.229, 5.079], [4.521, 5.639, 3.308], [10.379, 7.523, 5.759], [3.902, 6.226, 7.385], [1.514, 7.171, 0.867], [2.445, 1.415, 3.774], [8.808, 4.808, 5.944], [0.43, 1.57, 7.621], [2.203, 1.667, 0.805], [5.862, 2.101, 7.127]]}}, "run_times": ["melt and quench on the learned potential PET-MAD-S 1.6 (with VASP's single points, to correct its pressure), 6 runs (100 to 102 atoms): 4,666 to 7,770 s each on 4 vCPUs (AMD EPYC).", "r²SCAN+rVV10 relaxation in VASP, 6 runs (100 to 102 atoms): 278 to 462 s each on 16 vCPUs (AMD EPYC, Intel Xeon).", "r²SCAN response to a field in VASP, 4 runs (100 to 102 atoms): 704 to 1,426 s each on 16 vCPUs (AMD EPYC, Intel Xeon).", "r²SCAN response to a field in VASP (again, by damped steps, as the Born charges had missed their sum rule), 3 runs (100 atoms): 2,032 to 2,196 s each on 16 vCPUs (AMD EPYC).", "r²SCAN+rVV10 force constants in VASP, 4 runs (100 to 102 atoms): 423 to 624 s each on 16 vCPUs (AMD EPYC, Intel Xeon).", "r²SCAN+rVV10 elastic constants in VASP, 6 runs (100 to 102 atoms): 629 to 1,201 s each on 16 vCPUs (AMD EPYC, Intel Xeon).", "HSE06 levels in VASP, 4 runs (100 to 102 atoms): 85 to 189 s each on 16 vCPUs (AMD EPYC).", "r²SCAN optical spectrum in VASP, 4 runs (100 to 102 atoms): 405 to 799 s each on 16 vCPUs (AMD EPYC, Intel Xeon)."]}